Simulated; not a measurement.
{"material": "A free film of monoclinic (P2₁/c) ZrO2 with (110) faces, 8 layers of cations thick, at its crystal's own lattice, with 1 × (O added as a peroxide) on each face of the cell", "series": ["A free film of monoclinic (P2₁/c) ZrO2 with (110) faces, 8 layers of cations thick, at its crystal's own lattice, with both faces ended alike. What changes is the ending.", "A free film of a compound in the phase monoclinic (P2₁/c) with (110) faces, 8 layers of cations thick, at its crystal's own lattice, with 1 × (O added as a peroxide) on each face of the cell. What changes is the compound.", "A free film of ZrO2 with faces that come from the fluorite cube's {110}, 8 layers of cations thick, at its crystal's own lattice, with 1 × (O added as a peroxide) on each face of the cell. What changes is the phase and its face.", "A free film of monoclinic (P2₁/c) ZrO2 with (110) faces, 8 layers of cations thick, at its crystal's own lattice, with n × (O added as a peroxide) on each face of the cell. What changes is the number n."], "method": "Plane-wave PAW DFT in VASP 6.6.1, with static nuclei and a 600 eV cutoff, on a neutral periodic film of Zr16O34 with 14 Å of vacuum and a dipole correction. It was cut from the crystal's r²SCAN+rVV10 structure (indexed on a cell of 5.130, 5.234 and 5.291 Å at 90.0°, 99.1° and 90.0°), with a face of 5.291 × 7.328 Å at 96.4°. Energies are on a 2×1 k-mesh that is shifted off Γ. Levels are on a 2×2 one with Γ, which can miss a band's edge, and so are HSE06's energies, as differences from r²SCAN+rVV10's. One-shot HSE06 is HSE06's energy and levels on r²SCAN+rVV10's orbitals, without self-consistency. There is no vibrational energy, substrate or electrode. The learned potential PET-MAD, with an electrostatic term of ours, relaxed 369 arrangements of a face on 1 cut of the crystal, with the inside held, and then 48 whole films. With its steps, r²SCAN+rVV10 relaxed 3 structures, and this is the lowest that keeps the phase. The others ended +0.08 and +0.20 eV from it. No larger cell was searched, and no other phase unless the film fell into it. Every atom was free, with no symmetry. The other functionals' values are single points on that structure and on its crystal's. By our own marks, a film keeps its phase if at most a twentieth of its middle layers' bonds break, as few are new, and as vectors they lie within 0.42 Å of the crystal's on average. A bond that moves by over 1.2 Å counts as broken.", "known_errors": ["We have no measured energy for this sort of ending.", "The crystals' ionisation energies in HSE06, one-shot or self-consistent, against 9 from photoemission on oxides and GaN: 7% off on average (our mark is 10%), and 3 are too large in size; the changes between them are 71% off (mark 50%), and 24 of 27 go the right way. This missed our marks.", "A search with twice the effort, from another seed, found a lower form, by over 0.02 J/m², in 3 of 34 films with an ending or moved ions that keep their phase. The largest gain was 0.09 J/m², or 8% of their mean surface energy.", "The records give the forms so found, but a film with no such start may have missed as much.", "In PBEsol, Quantum ESPRESSO's energies for each area differ from VASP's by 1.1% on average, in 82 of our bare films.", "On average over the 319 of our bare ZrO2 films that had both, one-shot HSE06 differs from self-consistent HSE06 by 0.2% in the energy for each area, +0.05 eV (+0.6%) in the ionisation energy and +0.12 eV (+2.4%) in the gap."], "thickness_at_the_crystal's_density_nm": 1.46, "r²SCAN+rVV10_phase": "Of the 78 bonds that its middle has as cut, it has broken 0, and it has made 0 new. As vectors they lie 0.12 Å from the crystal's. The coordination there is 6.7. So it keeps its phase.", "energies": {"about": "The film's energy over that of its crystal and the gases, for the area of its two faces, so it's their mean. The cell takes up 1 O2, as free molecules at 0 K.", "surface_energy_J_per_m2": {"r²SCAN+rVV10": 1.747, "r²SCAN": 1.577, "PBEsol": 1.418, "LDA": 1.484, "one-shot HSE06": 1.536, "HSE06": 1.53, "spread_as_percent_of_the_main_value": 19}, "the_compound's_usual_phase": "monoclinic (P2₁/c)", "the_film's_energy_over_that_phase's_crystal_and_the_gases_meV_per_cation": {"r²SCAN+rVV10": 525.2, "r²SCAN": 474.2, "PBEsol": 426.3, "LDA": 446.3, "one-shot HSE06": 461.7, "HSE06": 459.9}, "coverage": "2.59 × (O added as a peroxide) per nm²", "energy_of_the_change_from_the_bare_film_eV": {"for": "each (O added as a peroxide)", "r²SCAN+rVV10": 0.085, "r²SCAN": 0.205, "PBEsol": 0.108, "LDA": -0.19, "one-shot HSE06": 0.392, "HSE06": 0.382, "methods_agree_on_the_sign": "no"}}, "r²SCAN+rVV10_stress": {"about": "The film's stress beyond its crystal's, as the mean of its two faces. It's positive where a face would shrink, and x is along the cell's first axis.", "surface_stress_N_per_m": {"xx": -1.48, "yy": 2.72, "xy": -1.76}}, "levels_eV": {"the_top's_vacuum_over_the_bottom's": {"r²SCAN+rVV10": 0.0, "r²SCAN": 0.0, "PBEsol": 0.0, "LDA": 0.0, "HSE06": 0.0}, "about_the_edges": "Against the vacuum beside each face. The film's own edges are its last filled and first empty levels, wherever in the film they lie. The crystal's edges are those of the bulk, placed by the mean potential at the middle layers' cations, so they leave out surface states and confinement.", "the_film's_own_edges": {"r²SCAN+rVV10": {"top": {"ionisation_energy": 6.25, "electron_affinity": 2.44}, "bottom": {"ionisation_energy": 6.25, "electron_affinity": 2.44}, "gap": 3.8}, "one-shot HSE06": {"top": {"ionisation_energy": 7.12, "electron_affinity": 1.98}, "bottom": {"ionisation_energy": 7.12, "electron_affinity": 1.98}, "gap": 5.14}, "HSE06": {"top": {"ionisation_energy": 7.07, "electron_affinity": 2.03}, "bottom": {"ionisation_energy": 7.07, "electron_affinity": 2.04}, "gap": 5.03}}, "the_crystal's_edges": {"r²SCAN+rVV10": {"top": {"ionisation_energy": 6.57, "electron_affinity": 2.43}, "bottom": {"ionisation_energy": 6.57, "electron_affinity": 2.43}, "gap": 4.15}, "one-shot HSE06": {"top": {"ionisation_energy": 7.3, "electron_affinity": 1.99}, "bottom": {"ionisation_energy": 7.31, "electron_affinity": 1.99}, "gap": 5.31}, "HSE06": {"top": {"ionisation_energy": 7.25, "electron_affinity": 2.03}, "bottom": {"ionisation_energy": 7.25, "electron_affinity": 2.03}, "gap": 5.22}}, "change_in_the_crystal's_ionisation_energy_from_the_bare_film_as_the_faces'_mean": {"r²SCAN+rVV10": 0.49, "one-shot HSE06": 0.49, "HSE06": 0.51, "methods_agree_on_the_sign": "yes"}, "a_triplet's_energy_over_this_state_in_r²SCAN+rVV10": "about 3.5. "}, "r²SCAN+rVV10_structure": {"about": "Coordinations are Hoppe's effective ones, with their weighted bond lengths. An anion's charge is Bader's, with its hydrogens'. A face's anions are those down to 1.2 Å under its outer layer of cations.", "space_group_within_0.05_A": "P-1", "its_cut_leaves_two_like_faces": true, "the_crystal": {"coordination": 6.7, "bond_A": 2.143, "bader_charge_e": 2.67, "anions": ["4 O on 3 cations at 2.10 Å, -1.31 e", "4 O on 4 cations at 2.21 Å, -1.36 e"]}, "layers_of_cations_from_the_top": {"coordination": [5.6, 6.9, 6.6, 6.7, 6.7, 6.6, 6.9, 5.6], "bond_A": [2.101, 2.157, 2.135, 2.138, 2.138, 2.135, 2.157, 2.101], "bader_charge_e": [2.62, 2.66, 2.67, 2.67, 2.67, 2.67, 2.66, 2.62]}, "spacings_between_them_A": [1.246, 2.277, 1.451, 2.18, 1.45, 2.279, 1.245], "their_changes_from_the_crystal's_percent": [-18.0, 7.4, -4.5, 2.8, -4.6, 7.5, -18.1], "each_face's_anions_and_any_foreign_ones_inside": {"top": ["4 O on 3 cations at 2.13 Å, -1.30 e", "2 O of a peroxide on 2 cations at 2.22 Å, -0.69 e"], "bottom": ["4 O on 3 cations at 2.13 Å, -1.30 e", "2 O of a peroxide on 2 cations at 2.22 Å, -0.69 e"]}, "cell_A": [[5.291, 0.0, 0.0], [-0.814, 7.283, 0.0], [0.0, 0.0, 27.8]], "fractional_positions": {"O": "0.4472 0.4154 0.7484; 0.4723 0.6152 0.7414; 0.9711 0.5076 0.7296; 0.9220 0.9791 0.7293; 0.3915 0.0165 0.7165; 0.7977 0.2480 0.6766; 0.2929 0.3265 0.6615; 0.8856 0.7407 0.6593; 0.3839 0.7350 0.6565; 0.4732 0.0364 0.6047; 0.9790 0.0450 0.6042; 0.6158 0.4456 0.6012; 0.1240 0.5252 0.5796; 0.8320 0.7656 0.5520; 0.3458 0.8490 0.5305; 0.9828 0.2462 0.5269; 0.4840 0.2549 0.5253; 0.5571 0.5516 0.4747; 0.0583 0.5603 0.4731; 0.6956 0.9573 0.4694; 0.2093 0.0409 0.4481; 0.9176 0.2812 0.4204; 0.4258 0.3606 0.3988; 0.0627 0.7613 0.3957; 0.5685 0.7699 0.3952; 0.6583 0.0714 0.3435; 0.1567 0.0656 0.3407; 0.7495 0.4796 0.3385; 0.2448 0.5583 0.3234; 0.6509 0.7898 0.2835; 0.1203 0.8272 0.2707; 0.0715 0.2988 0.2704; 0.5702 0.1911 0.2585; 0.5954 0.3909 0.2516", "Zr": "0.1133 0.2481 0.7205; 0.1490 0.7652 0.7157; 0.6402 0.4919 0.6779; 0.6699 0.9762 0.6687; 0.1675 0.8032 0.5947; 0.2581 0.2766 0.5881; 0.7069 0.0166 0.5422; 0.7867 0.4886 0.5362; 0.2542 0.3180 0.4638; 0.3343 0.7898 0.4578; 0.7832 0.5299 0.4119; 0.8744 0.0030 0.4053; 0.3726 0.8302 0.3313; 0.4022 0.3142 0.3221; 0.8935 0.0412 0.2843; 0.9290 0.5581 0.2795"}}, "run_times": ["a crystal's r²SCAN+rVV10 relaxation in VASP, with steps from PET-MAD (12 atoms): 274 s on 16 vCPUs (AMD EPYC).", "a search of the faces with the learned potential PET-MAD, 5 runs (48 to 50 atoms): 105 to 178 s each on 16 vCPUs (Intel Xeon).", "a film's r²SCAN+rVV10 relaxation in VASP, with steps from PET-MAD, 4 runs (48 to 50 atoms): 420 to 593 s each on 16 vCPUs (AMD EPYC).", "relaxations with the learned potential PET-MAD, 2 runs (48 to 50 atoms): 28 to 30 s each on 8 vCPUs (AMD EPYC, Intel Xeon).", "a film's single points in VASP, in r²SCAN+rVV10, r²SCAN, PBEsol and the LDA, with Bader's charges by critic2, 2 runs (48 to 50 atoms): 511 to 1,426 s each on 16 vCPUs (AMD EPYC, Intel Xeon).", "a film's r²SCAN+rVV10 single point in VASP, as a triplet (50 atoms): 1,362 s on 16 vCPUs (AMD EPYC).", "a film's one-shot HSE06 single point in VASP, after one in r²SCAN+rVV10, 2 runs (48 to 50 atoms): 578 to 819 s each on 16 vCPUs (AMD EPYC, Intel Xeon).", "a film's HSE06 single point in VASP, after one in r²SCAN+rVV10, 2 runs (48 to 50 atoms): 4,874 to 5,137 s each on 32 vCPUs (AMD EPYC).", "a crystal's single points in VASP, in r²SCAN+rVV10, r²SCAN, PBEsol and the LDA, with Bader's charges by critic2 (12 atoms): 163 s on 8 vCPUs (Intel Xeon).", "a crystal's one-shot HSE06 single point in VASP, after one in r²SCAN+rVV10, 2 runs (12 atoms): 160 to 197 s each on 8 vCPUs (AMD EPYC, Intel Xeon).", "a crystal's HSE06 single point in VASP, after one in r²SCAN+rVV10, 2 runs (12 atoms): 1,028 to 1,148 s each on 32 vCPUs (AMD EPYC).", "a crystal's single points in VASP, in r²SCAN+rVV10, r²SCAN, PBEsol and the LDA, with Bader's charges by critic2 (12 atoms): 179 s on 16 vCPUs (AMD EPYC).", "a molecule's r²SCAN+rVV10 relaxation in VASP, with steps from PET-MAD, and its single points in the other functionals (2 atoms): 832 s on 16 vCPUs (AMD EPYC)."]}